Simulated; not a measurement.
{"formula": "Fe2ScF9", "space_group": "P-3m1", "property": "surface energy and band edges", "of": {"face": "(0 1 -1 1)", "termination": "half a plane of F, with Fe2ScF6 at 1.99 Å beneath it as cut"}, "method": {"name": "r²SCAN+U (U = 2.5 eV on Fe) on a slab, with HSE06 for the band edges that are marked so", "program": "dft", "known_error": "Magnets with a gap are untested, and on ten faces of other crystals ionisation energies were on average 0.8 eV too low in r²SCAN and 0.4 eV off in HSE06, and up to 1.7 and 1.1 too low. No slab in those tests had a U."}, "notes": ["The slab was started in the crystal's magnetic order, and no other was tried at the face.", "The band edges are the crystal's own, and leave out the face's states in the gap.", "The moments are sizes, for each element's outermost atoms, however deep those lie. Each is within a sphere whose radius is about 0.4 of its atom's shortest bond, so a change in that bond at the face changes the value by that alone.", "The cut leaves half of one plane on each side, and a face that ends in a whole plane can have very different values.", "The cut breaks 6.5 Fe–F (1.93 Å) bonds per nm², for the two new faces together.", "With a U, the d or f electrons at a face may have several states, and no other was sought.", "The slab is bare and stoichiometric. A learned potential (PET-OMat) chose its cut and starting positions, from which r²SCAN+U relaxed it, with its middle held. A reconstruction may have been missed.", "The remaining notes are on the crystal's structure and ground state.", "In our tests on five chlorides and bromides, the gap in r²SCAN with a U was up to 1.5 eV too narrow. We have tested no fluoride, whose gap may be several eV too narrow.", "r²SCAN+U can choose the wrong magnetic order, or give one to a crystal that really has none."], "caution": "Some of these results are doubtful; see the notes after them.", "structure": {"cell": {"a": 5.535, "c": 6.786}, "sites": [["Fe", "2d", "1/3", "2/3", 0.3394], ["Sc", "1a", 0, 0, 0], ["F", "3f", 0.5, 0, 0.5], ["F", "6i", 0.1702, 0.8298, 0.1729]], "relaxed_in": "r²SCAN+U (U = 2.5 eV on Fe)", "starting_structure": "a calculated one, made by putting other elements into a structure from the Materials Project or the Crystallography Open Database and relaxing it with the learned potential PET-OMat", "slab": {"atoms": 120, "thickness_A": 19.6, "surface_cell": {"a": 8.76, "b": 11.07, "gamma": 71.6}}}, "values": {"surface_energy_J_per_m2": 0.68, "ionisation_energy_eV": 10.92, "electron_affinity_eV": 6.54, "ionisation_energy_hse06_eV": 11.97, "electron_affinity_hse06_eV": 6.26, "gap_at_face_eV": 2.35, "filled_surface_states_above_valence_top_eV": 1.53, "empty_surface_states_below_conduction_bottom_eV": 0.5, "tensile_surface_stress_averaged_over_directions_N_per_m": 0.7, "outer_atoms_move_out_from_slab_middle_A": {"F": -0.03}, "moment_within_spheres_of_topmost_atoms_μB": {"Fe": 3.96}, "their_moment_within_spheres_in_the_crystal_μB": {"Fe": 4.1}}, "ground_state": {"method": "r²SCAN+U", "program": "dft", "energy_above_hull_meV_per_atom": 12, "magnetic_order": "antiferromagnetic"}, "notes_on_the_results": {"notes": ["The surface stress isn't converged with thickness: a thinner slab gives 1.1 N/m.", "Another cut of this face gives 0.7 J/m²."]}, "run_times": {"this_property": ["The learned potential PET-OMat, first guess at the structure, which DFT may not use (12 atoms): 8 s on 4 vCPUs (AMD EPYC).", "The learned potential PET-OMat, screening and relaxations of candidate slabs, 3 runs (at most 96 atoms): from 2.0 min (1 face) to 11 min (13 faces) on 16 vCPUs (AMD EPYC), summing to 16 min.", "r²SCAN+U relaxation in a fixed cell, 8 runs (spin-polarised, cell with vacuum): from 45 s (36 atoms, 9 k-points, 6 steps) to 5.0 min (120 atoms, 4 k-points, 9 steps) on 16 vCPUs (AMD EPYC), summing to 17 min.", "r²SCAN+U single point, 14 runs (spin-polarised): from 16 s (24 atoms, 48 k-points) to 2.7 min (120 atoms, 6 k-points, cell with vacuum) on 16 vCPUs (AMD EPYC), summing to 13 min.", "r²SCAN+U single point (12 atoms, 72 k-points, spin-polarised): 21 s on 4 vCPUs (AMD EPYC).", "r²SCAN+U single point with band energies, 4 runs (spin-polarised, cell with vacuum): from 2.6 min (60 atoms, 12 k-points, bands at 29 k-points) to 6.5 min (120 atoms, 6 k-points, bands at 17 k-points) on 16 vCPUs (AMD EPYC), summing to 18 min.", "r²SCAN+U single point with band energies (12 atoms, 36 k-points, bands at 1 k-point, spin-polarised): 9 s on 4 vCPUs (AMD EPYC).", "HSE06 single point with band energies (12 atoms, 36 k-points, bands at 1 k-point, spin-polarised): 22 s on 16 vCPUs (AMD EPYC).", "HSE06 single point, 4 runs (spin-polarised, cell with vacuum): from 86 s (36 atoms, 6 k-points) to 4.6 min (72 atoms, 4 k-points) on 16 vCPUs (AMD EPYC), summing to 14 min.", "Together these used 21 vCPU-hours.", "These runs were for 4 cuts of its faces together."]}}